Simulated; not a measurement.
{"formula": "NbWPd", "space_group": "P4/nmm", "property": "Bader charges", "method": {"name": "r²SCAN, with Bader's analysis of the density", "program": "our DFT code", "known_error": "In our tests on over 100 crystals, our DFT code's and VASP's mean charges of an element differed by 0.01 e in the median, and by about 0.3 e at most, in perchlorates, where our DFT code's match a calculation with all the electrons."}, "notes": ["A Bader charge is not an oxidation state: in a salt it's usually smaller, and in an alloy it also counts how the atoms share the space.", "Our own script averages the atoms' charges, and gives any maximum of the density on a bond between two like atoms of a non-metal or metalloid to those atoms.", "Electrons between the atoms, as in an electride, count as an atom's unless the density has a maximum there.", "The values leave out spin–orbit coupling."], "structure": {"origin_choice": 2, "cell": {"a": 3.238, "c": 9.298}, "sites": [["Nb", "2c", 0.25, 0.25, 0.2385], ["W", "2c", 0.25, 0.25, 0.5816], ["Pd", "2c", 0.25, 0.25, 0.9127]], "relaxed_in": "r²SCAN", "starting_structure": "a calculated one from the Alexandria database"}, "values": {"mean_charges_e": {"Nb": 1.09, "W": -0.33, "Pd": -0.76}, "mean_basin_volumes_Å3": {"Nb": 13.6, "W": 17.9, "Pd": 17.2}}, "ground_state": {"method": "r²SCAN", "program": "our DFT code", "energy_above_hull_meV_per_atom": 61, "magnetic_order": "none"}, "run_times": {"this_property": ["Our DFT code, r²SCAN single point with Bader charges (6 atoms, 968 k-points): 19 s on 4 vCPUs (Intel Xeon)."]}}